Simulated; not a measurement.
{"what": "Modifying a surface, as before an etch: added F, on bare RuAl(110)", "coverage": "1 F atom in the cell, which is 1.0 per nm², or 1/8 for each (1×1) cell of the unreconstructed face", "series": "The coverage changes, through 1, 4, 8, 12, 16 and 24 in the cell.", "method": "Plane-wave PAW DFT in our DFT code, with a smooth cutoff centred on 570 eV, a Γ-centred 3×3 mesh, a dipole correction, and Gaussian smearing of 0.2 eV, extrapolated to zero. Slabs and gases were relaxed in r²SCAN+rVV10. RPBE and rev-vdW-DF2 are single points on the r²SCAN+rVV10 structures and lattice, and of those only rev-vdW-DF2 has dispersion. The cell keeps the untreated lattice, so a modified layer can be strained. Energies have no zero-point, thermal or spin–orbit terms, and none is a barrier. Each slab's energy had a search for lower electronic states, spin-polarised ones included. Each gas is the lowest of a few shapes, in each functional's own lowest spin, which needn't be the measured ground state.", "starting_surface": "Al₃₂Ru₃₂, over 100.2 Å². The slab was cut from the bulk crystal, with 4 atomic layers. The lowest 2 are held at the bulk's places. In r²SCAN+rVV10 this slab is slightly lower with weak magnetic moments, which may be an artefact of the functional.", "search": "Basin hopping with short anneals, on the learned potentials PET-MAD-XS and PET-MAD-S (1.6), which have no spin, tried 5,633 structures, with the added atoms on the surface, in its bonds and beneath it. The lowest structures with other added elements were also tried here, first on a learned potential. The surface's own atoms could move, but none was added or lost. A structure didn't count if a molecule had come off, if two like added atoms had bonded, if one lay among the held atoms, or if it stood over 6 Å above the starting top. DFT calculated 4 of them and relaxed 4, with PET-MAD-S choosing the optimiser's steps. The lowest in this cell needn't be the real surface's form, nor one that it can reach.", "known_errors": "This kind's check against measurements passed for structures, and missed for energies and levels. In r²SCAN+rVV10, 25 bond lengths of adatoms on metals, Si and Ge were off by a mean 1.3% (0.03 Å), and the commonest site was right in all 30 layers, though for I on Ni(100) the lowest structure was a rebuilt one, and not the measured overlayer. It overbound H, O, Cl and I on metals by a mean 12% of the bond to the free atom (0.41 eV in 14 cases, against a mark of 8%), and by 28% in the four with a halogen. On those 14, rev-vdW-DF2 erred by 12% and RPBE by 5%. They take the lowest calculated coverage, which can be below the measured one. In r²SCAN+rVV10, eight changes of a work function, ionisation energy or electron affinity were off by a mean 38% (0.51 eV, against a mark of 25%), and 11 of 12 measured signs were right. The largest error was 87% (2.6 eV), for O on diamond, where the search found a rebuilt layer that the real surface needn't have. Against nine measured enthalpies of reactions among main-group gases, the bare electronic energies were off by a mean 2% (0.16 eV) in r²SCAN+rVV10, 8% in RPBE, 5% in rev-vdW-DF2 and 2% in HSE06. Against four of tungsten's fluorides, which also lack spin–orbit coupling, r²SCAN+rVV10 overbound by a mean 7% (0.9 eV). Removal energies haven't been checked against measurements, and aren't etch rates. They can jump by several eV between coverages, with how well the hole heals. Of about 1,600 whose remaining atoms another calculation also reached, a fifth were over 10% lower with the rest in its lowest known form. RPBE's removal energies can be far below the others'. In one test each on Si, TiN and HfO₂, relaxing the slabs in RPBE at its own volume raised them by 1, 5 and 19% (up to 0.65 eV), which closed under a fifth of that difference. A second search, twice as hard and from another seed, ended over 0.05 eV a cell above or below the first in 3 of 78 plain overlayers, and in 33 of 76 rebuilt layers. Those 33 differed by a median 3% of the mean reaction energy (0.04 eV), and four by over 10%. On the same structures and one k-point, VASP differed from our DFT code by a mean 0.7% in both 173 reaction energies (0.01 eV) and 100 removal energies (0.03 eV).", "doubts": ["Some of these results are doubtful; see the notes after them."], "lowest_structure_in_r²SCAN+rVV10": "The added atoms lie on the surface, and break none of its back bonds.", "reaction_energies_eV (negative is downhill)": [{"reaction": "1/2 F₂(g) → F(surface)", "mean_from_the_starting_surface": {"r²SCAN+rVV10": -3.77, "RPBE": -3.11, "rev-vdW-DF2": -3.51}, "methods_on_its_sign": "they agree"}, {"reaction": "F(g) → F(surface)", "mean_from_the_starting_surface": {"r²SCAN+rVV10": -4.63, "RPBE": -4.09, "rev-vdW-DF2": -4.69}, "methods_on_its_sign": "they agree"}, {"reaction": "HF(g) → F(surface) + 1/2 H₂(g)", "mean_from_the_starting_surface": {"r²SCAN+rVV10": -0.96, "RPBE": -0.41, "rev-vdW-DF2": -0.8}, "methods_on_its_sign": "they agree"}], "taking_off_an_atom": {"about": "The energy to take one atom of the surface into the gas, alone or with ligands from within 5 Å. PET-MAD-S ranked up to 12 unlike atoms that have enough within that reach, mostly with only their own and the nearest others, and DFT relaxed what the easiest of those left behind. That had no further search, so each value is an upper bound on its reaction's energy in this cell. A lone atom was taken from a modified site. Bonds and moves are net changes, since a like atom can drop into the hole. Only these products were tried.", "from_this_surface": [{"leaves_as": "Ru(g)", "its_unpaired_electrons_in_r²SCAN+rVV10": 4, "energy_eV": {"r²SCAN+rVV10": 6.73, "RPBE": 6.06, "rev-vdW-DF2": 7.12}, "methods_on_the_sign": "they agree", "bonds_cut": {"Al–Ru": 6, "Ru–F": 1}, "atoms_tried": 1, "largest_move_of_the_rest_Å": 0.35, "doubts": ["Some of these results are doubtful; see the notes after them."], "notes_on_the_results": {"doubts": ["It's magnetic in r²SCAN+rVV10 (5.2 μB over all atoms) but hardly or not at all in RPBE, so that may be r²SCAN's known excess of magnetism."]}}], "from_the_starting_surface": [{"leaves_as": "Ru(g)", "its_unpaired_electrons_in_r²SCAN+rVV10": 4, "energy_eV": {"r²SCAN+rVV10": 7.37, "RPBE": 6.73, "rev-vdW-DF2": 7.73}, "methods_on_the_sign": "they agree", "bonds_cut": {"Al–Ru": 6}, "atoms_tried": 1, "largest_move_of_the_rest_Å": 0.07, "doubts": ["Some of these results are doubtful; see the notes after them."], "notes_on_the_results": {"doubts": ["It's magnetic in r²SCAN+rVV10 (4.3 μB over all atoms) but hardly or not at all in RPBE, so that may be r²SCAN's known excess of magnetism."]}}]}, "the_modified_layer": {"about": "All in r²SCAN+rVV10, as means over each group. For the surface's own atoms, two numbers are the values before and after the modification. Bonds are judged by distance. A back bond joins two of the starting surface's atoms, other than H and terminal groups, and counts as broken once it's 25% longer or another atom has gone into it. ICOHP (more negative for a stronger covalent bond, and not a bond energy) and the bond order ICOBI come from our DFT code's own, still provisional projection, and compare only between bonds of the same elements. Bader's charges are left out where their basins are in doubt. Löwdin's depend on the projection, and show only trends.", "added_atoms": [{"atoms": "1 F, bonded to 1 Al and 2 Ru", "height_over_those_Å": 1.44, "Bader_charge_e": -0.86, "Löwdin_charge_e": -0.49, "F–Ru": {"length_Å": 2.425, "ICOHP_eV": -0.66, "ICOBI": 0.09}, "F–Al": {"length_Å": 1.766, "ICOHP_eV": -5.83, "ICOBI": 0.45}}], "lowest_and_highest_added_atom_over_the_starting_top_Å": [1.46, 1.46], "mean_distance_to_the_nearest_like_added_atom_Å": {"F": 10.31}, "the_surface's_atoms": [{"atoms": "1 Al, bonded to 1 F of the added atoms", "rise_Å": 0.06, "Bader_charge_e": [1.72, 2.1], "change_of_Löwdin_charge_e": 0.39, "back_bonds_an_atom": {"before": 6.0, "kept": 6.0}, "kept_back_bonds": {"to": "Ru", "length_Å": [2.574, 2.619], "ICOHP_eV": [-1.89, -1.63], "ICOBI": [0.346, 0.275]}}, {"atoms": "2 Ru, bonded to 1 F of the added atoms", "rise_Å": 0.0, "Bader_charge_e": [-1.83, -1.52], "change_of_Löwdin_charge_e": 0.07, "size_of_the_Hirshfeld_moment_μB": [0.3, 0.42], "back_bonds_an_atom": {"before": 6.0, "kept": 6.0}, "kept_back_bonds": {"to": "Al", "length_Å": [2.577, 2.608], "ICOHP_eV": [-1.94, -1.79], "ICOBI": [0.367, 0.336]}}], "broken_back_bonds_in_the_cell": 0, "the_cell's_net_and_summed_absolute_moments_μB": {"before": [0.01, 6.2], "after": [-0.12, 6.2]}}, "levels_eV": {"work_function_before_and_after": {"r²SCAN+rVV10": [4.83, 4.97], "RPBE": [4.58, 4.72], "rev-vdW-DF2": [4.93, 5.07]}, "its_change": {"r²SCAN+rVV10": 0.13, "RPBE": 0.13, "rev-vdW-DF2": 0.14}}, "other_structures": {"others_that_r²SCAN+rVV10_relaxed_to_within_0.01_to_0.2_eV_a_cell": 1, "some_with_other_sites_or_bonds (which needn't be the next lowest)": [{"r²SCAN+rVV10_energy_above_this_one_eV_a_cell": 0.04, "added_atoms": "1 F bonded to 2 Al and 1 Ru. Broken bonds of the surface's own: 0."}]}, "structure": {"about": "Relaxed in r²SCAN+rVV10, in Cartesian Å, and without its 32 deepest atoms.", "cell": [[11.907, 0.0, 0.0], [-5.954, 8.42, 0.0], [0.0, 0.0, 26.0]], "added": ["F 7.45 1.26 9.75"], "others": ["Al 7.44 2.32 8.34", "Ru 2.92 8.37 8.30", "Al 1.49 2.11 8.30", "Ru 0.06 8.37 8.30", "Al -4.47 6.34 8.29", "Ru 2.98 0.01 8.29", "Ru 0.00 0.01 8.29", "Ru 3.01 4.19 8.28", "Ru -0.03 4.19 8.28", "Ru 5.89 4.29 8.28", "Ru -2.92 4.29 8.28", "Al 4.48 2.09 8.28", "Al 10.41 2.10 8.27", "Al -1.45 6.37 8.27", "Al 4.42 6.37 8.27", "Al 1.49 6.23 8.25", "Ru 5.97 2.10 6.23", "Ru 8.91 2.10 6.23", "Al -1.48 8.42 6.20", "Al 4.45 8.41 6.20", "Ru 2.98 2.10 6.19", "Al 7.44 4.22 6.19", "Ru 0.00 2.10 6.19", "Ru -2.98 6.32 6.19", "Ru 5.96 6.32 6.19", "Al 1.49 0.00 6.19", "Al 1.49 4.20 6.19", "Ru 2.98 6.31 6.19", "Ru 0.00 6.31 6.18", "Al 1.49 8.40 6.18", "Al 4.46 4.20 6.17", "Al -1.49 4.20 6.17"]}, "notes_on_the_results": {"doubts": ["It's magnetic in r²SCAN+rVV10 (6.2 μB over all atoms) but hardly or not at all in RPBE, so that may be r²SCAN's known excess of magnetism.", "Of the starting surface: It's magnetic in r²SCAN+rVV10 (6.2 μB over all atoms) but hardly or not at all in RPBE, so that may be r²SCAN's known excess of magnetism."]}, "run_times": ["r²SCAN+rVV10 relaxation of the starting surface in our DFT code, with other functionals' single points (64 atoms): 1,956 s on 16 vCPUs (AMD EPYC).", "r²SCAN+rVV10 relaxations of a gas in our DFT code, with other functionals' single points, 5 runs (1 to 2 atoms): 29 to 1,851 s each on 8 vCPUs (AMD EPYC).", "relaxations with the treatment undone, on the learned potential PET-MAD-S (1.6): 21 s on 32 vCPUs (Intel Xeon).", "r²SCAN+rVV10 relaxations of the surfaces that products leave behind, in our DFT code, with other functionals' single points, 2 runs (63 to 64 atoms): 566 to 5,145 s each on 32 vCPUs (AMD EPYC, Intel Xeon).", "basin hopping on the learned potentials PET-MAD-XS and PET-MAD-S (1.6), 2 runs (65 atoms): 539 to 623 s each on 16 vCPUs (AMD EPYC, Intel Xeon).", "r²SCAN+rVV10 relaxations of a coverage's candidates in our DFT code, with other functionals' single points (65 atoms): 1,974 s on 32 vCPUs (AMD EPYC).", "relaxations with a learned potential, and not DFT (65 atoms): 1 s on one shared H100."]}